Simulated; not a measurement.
{"formula": "Tl2HgGeSe4", "space_group": "I-42m", "property": "effective masses", "method": {"name": "r²SCAN+rVV10 without spin–orbit coupling or phonons, as the bare bands' conductivity masses, averaged over each edge's carriers at 300 K", "program": "The DFT code and BoltzTraP2 26.3.1", "known_error": "Without spin–orbit coupling, masses in compounds of Tl, Pb, Bi, Po or At can be far off, and in our tests on two lead chalcogenides were about four times the measured ones or more."}, "notes": ["A carrier's mass is the harmonic mean over directions.", "The distance to the next band is the least at one k-point, among the states within 0.1 eV of the edge.", "Spin–orbit coupling on its heavy atoms can change the masses markedly.", "Coordinates of k are in the reciprocal axes of the conventional cell.", "The remaining notes are on the crystal's structure and ground state.", "Without spin–orbit coupling, a narrow gap in r²SCAN+rVV10 of a compound of Sb, Te, Hg or Tl can be too wide as well as too narrow.", "With spin–orbit coupling a gap in r²SCAN+rVV10 is usually too narrow, so it needn't be nearer the real one than the gap without."], "caution": "Some of these results are doubtful; see the notes after them.", "structure": {"cell": {"a": 7.971, "c": 6.809}, "sites": [["Tl", "4c", 0, 0.5, 0], ["Hg", "2a", 0, 0, 0], ["Ge", "2b", 0, 0, 0.5], ["Se", "8i", 0.167, 0.167, 0.2854]], "relaxed_in": "r²SCAN+rVV10", "starting_structure": "a calculated one, made by putting other elements into a structure from the Materials Project or the Crystallography Open Database and relaxing it with the learned potential PET-OMat"}, "values": {"electron_mass_mₑ": 0.27, "electron_masses_by_direction_mₑ": {"in the ab plane": 0.28, "along c": 0.25}, "electron_density_of_states_mass_mₑ": 0.65, "effective_density_of_conduction_states_at_300_K_per_cm3": 1.3e+19, "conduction_bottom_at": "near k = (0.5, 0.5, 0.25)", "distance_to_the_next_conduction_band_eV": 0.83, "hole_mass_mₑ": 0.62, "hole_masses_by_direction_mₑ": {"in the ab plane": 0.45, "along c": 2.3}, "hole_density_of_states_mass_mₑ": 0.77, "effective_density_of_valence_states_at_300_K_per_cm3": 1.7e+19, "valence_top_at": "zone-boundary point k = (1, 0, 0)", "distance_to_the_next_valence_band_eV": 0.69}, "ground_state": {"method": "r²SCAN+rVV10", "program": "dft", "energy_above_hull_meV_per_atom": 0, "magnetic_order": "none"}, "notes_on_the_results": {"notes": ["HSE06 puts the conduction bottom at zone-boundary point k = (1, 0, 0), so the electrons' masses may differ from these."]}, "run_times": {"this_property": ["r²SCAN+rVV10 single point with band energies (8 atoms, 5×5×5 k-mesh, bands at 36 k-points): 23 s on 4 vCPUs (Intel Xeon).", "r²SCAN+rVV10 single point with band energies, 5 runs (8 atoms, 5×5×5 k-mesh): from 10 s (bands at 134 k-points) to 21 s (bands at 320 k-points) on 16 vCPUs, summing to 72 s.", "BoltzTraP2, band interpolation and Boltzmann transport (8 atoms, 2 bands, 527 irreducible k-points): 12 s on 4 vCPUs (AMD EPYC).", "Together these used 22 vCPU-minutes."]}}